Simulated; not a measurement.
{"formula": "Pd2Ga", "space_group": "Pnma", "property": "relaxed structure and ground state", "method": {"name": "r²SCAN-L", "program": "VASP 6.6.1", "in_general": "The crystal is relaxed with density functional theory in VASP, a plane-wave PAW code, using r²SCAN-L, a meta-GGA functional that takes the density's Laplacian in place of the orbitals' kinetic energy, with spin. DFT starts from a learned potential's guess (PET-MAD or PET-OMat) where that lies near the starting structure, and from the starting structure too where the guess goes far. A few collinear magnetic orders are tried wherever a moment survives, and the relaxation keeps the starting symmetry unless such an order lowers it. All this is at 0 K, for perfectly ordered crystals, without zero-point energy, spin–orbit coupling, a Hubbard U or long-range dispersion forces. VASP gives the energies, forces and stresses, and our own optimiser moves the atoms and the cell, with the stress corrected for the finite cutoff. With moments it converges badly in VASP at these settings. In our tests on 16 small magnets a tenth of its runs failed, and only four crystals had a result after four or more hours on 16 CPUs. Four elements that it doesn't take here converged in it to energies that seem too low by over 0.1 eV per atom, and a compound could do the same.", "caveats": ["In our tests this functional took one or more elements, which it isn't run on, to energies that seem too low by over 0.1 eV per atom. A compound could do the same."]}, "structure": {"cell": {"a": 5.604, "b": 4.082, "c": 7.847}, "sites": [["Pd", "4c", 0.0407, 0.25, 0.2063], ["Pd", "4c", 0.1629, 0.25, 0.5663], ["Ga", "4c", 0.2075, 0.25, 0.892]], "relaxed_in": "r²SCAN-L", "starting_structure": "a measured one from the Crystallography Open Database", "before_relaxation": {"space_group": "Pnma", "cell": {"a": 5.483, "b": 4.056, "c": 7.786}, "sites": [["Pd", "4c", 0.0429, 0.25, 0.2106], ["Pd", "4c", 0.1651, 0.25, 0.5666], ["Ga", "4c", 0.2016, 0.25, 0.8932]]}}, "values": {"volume_Å3_per_atom": 14.96, "density_g_per_cm3": 10.45, "formation_energy_eV_per_atom": -0.597, "band_gap_eV": 0.0, "magnetic_order": "none"}, "measured": ["Measured at 295 K: a = 5.483 Å, b = 4.056 Å and c = 7.786 Å (Kovnir et al., Zeitschrift für Kristallographie - New Crystal Structures 223, 7, 2008; COD 8102983). The relaxed volume is 3.7% larger. In the measured cell, the relaxed fractional coordinates put every atom within 0.04 Å of its measured place."], "notes_on_the_results": {"notes": ["Relaxed Pd₂Ga: space group Pnma, 12 atoms in the primitive cell, 14.96 Å³ per atom, 10.45 g/cm³", "Neighbours: Pd1 has 5 Ga (2 at 2.59, 1 at 2.64 and 2 at 2.88 Å) and 8 Pd at 2.85 to 3.01 Å. Pd2 has 5 Ga (2 at 2.56, 2 at 2.57 and 1 at 3.07 Å) and 8 Pd at 2.85 to 3.01 Å. Ga has 10 Pd at 2.56 to 3.07 Å. The shortest Ga–Ga distance is 3.53 Å.", "Formation energy: −0.597 eV per atom, from fcc Pd (space group Fm-3m, ferromagnetic in r²SCAN-L, unlike the real metal) and α-Ga (space group Cmce).", "Magnetism: no moments. No lower state came from starting with parallel spins.", "Band gap (r²SCAN-L): none, so it is a metal. The density of states at the Fermi level, averaged over about 0.1 eV, is 0.42 per eV per atom."]}, "run_times": {"this_calculation": ["VASP, r²SCAN-L single point, 2 runs (12 atoms, light settings): 5.4 min (120 k-points) and 6.8 min (36 k-points, spin-polarised) on 4 vCPUs.", "VASP, r²SCAN-L single point, 2 runs (12 atoms): 4.5 min (240 k-points) and 6.3 min (120 k-points, spin-polarised, light settings) on 16 vCPUs.", "The learned potential PET-OMat, finite-difference Hessian to precondition DFT's relaxation, 2 runs (12 atoms): 7 to 8 s each on 4 vCPUs (Intel Xeon).", "VASP, r²SCAN-L relaxation, 2 runs (12 atoms): 8.4 min (120 k-points, 4 steps) and 14 min (240 k-points, 3 steps) on 16 vCPUs.", "VASP, r²SCAN-L single point with band energies (12 atoms, 240 k-points, bands at 137 k-points): 12 min on 16 vCPUs (AMD EPYC).", "Together these used 13 vCPU-hours."]}}